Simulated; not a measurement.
{"formula": "K2ZnSi2O6", "space_group": "C222_1", "property": "Pockels effect", "method": {"name": "r²SCAN perturbation theory for χ⁽²⁾, the Raman tensors, the Born charges and the vibrations at Γ, in a clamped cell at 0 K and at low optical frequency", "program": "The DFT code, with our own scripts for combining those by Veithen, Gonze and Ghosez's formula", "known_error": "In our tests on ten bulk crystals with gaps over 1.5 eV in r²SCAN, a main entry was typically 16% from the measured one and 0.6 to 1.3 times it, but three or four times off against films of AlN and GaN, and other entries were rougher."}, "notes": ["r is in Voigt's notation, with x, y and z along a, b and c. Symmetry gives the entries that aren't listed, and all change sign in the inverted crystal.", "Each largest value is over all polarisations of the light and directions of the field. The field's sense, which isn't given, is the one that makes r positive, and its parts' signs follow that.", "A field E changes the refractive index n by −n³rE/2.", "r²SCAN can make the gap of an oxide of Zn far too narrow and the electrons' response too large, as in our tests it made ZnO's d₃₃ three times what Zu et al. (arXiv:2304.14532) measured.", "The remaining notes are on the crystal's structure and ground state.", "The gap in r²SCAN is typically 20 to 30% too narrow, by our tests."], "values": {"largest_r_pm_per_V": 0.8, "largest_n3r_pm_per_V": 3.25, "largest_n3r_over_the_permittivity_along_the_field_pm_per_V": 0.36, "of_the_largest_r": {"light_polarised": "at θ = 90° from z and φ = 45° from x", "field": "along c", "electrons_part_pm_per_V": 0.03, "ions_part_pm_per_V": 0.77, "clamped_permittivity_along_the_field": 8.92, "vibrations_that_give_most": [{"frequency_cm-1": 40, "part_pm_per_V": 0.84, "kinetic_energy": "42% on O, 22% on K, 20% on Zn and 15% on Si"}, {"frequency_cm-1": 118, "part_pm_per_V": 0.29, "kinetic_energy": "54% on O and 41% on K"}]}, "r_pm_per_V": {"r63": 0.8, "r41": 0.25, "r52": 0.04}, "electrons_parts_pm_per_V": {"r63": 0.03, "r41": 0.03, "r52": 0.03}, "ions_parts_pm_per_V": {"r63": 0.77, "r41": 0.22, "r52": 0.01}, "refractive_indices_for_light_polarised": {"along a": 1.587, "along b": 1.604, "along c": 1.603}}, "structure": {"cell": {"a": 6.297, "b": 9.543, "c": 10.438}, "sites": [["K", "8c", 0.1089, 0.1736, 0.4248], ["Zn", "4b", 0, 0.8057, 0.25], ["Si", "8c", 0.1528, 0.4835, 0.637], ["O", "4a", 0.4844, 0, 0], ["O", "4b", 0, 0.451, 0.25], ["O", "8c", 0.1385, 0.0794, 0.8765], ["O", "8c", 0.2006, 0.3208, 0.6644]], "relaxed_in": "r²SCAN", "starting_structure": "a measured one from the Crystallography Open Database"}, "ground_state": {"method": "r²SCAN", "program": "dft", "energy_above_hull_meV_per_atom": 0, "magnetic_order": "none"}, "notes_on_the_results": {"notes": ["The electrons' response keeps r²SCAN's own gap, which is about 4.7 eV on its k-mesh, though a mesh can miss the band edges. The cell is clamped, as above its acoustic resonances, so the part that a piezoelectric strain adds is left out.", "An assumed error of 0.06 eV/Å² in the force constants could change the largest r by about 0.38 pm/V.", "The product n³r is largest for about the same light and field as r.", "The ratio of n³r to the clamped permittivity along the field is largest for about the same light and field as r."]}, "run_times": {"this_property": ["r²SCAN DFPT Raman tensors and χ⁽²⁾ with their ground state (22 atoms, 18 k-points, 48-point k-mesh for the density and further k-points of its own for the field's response): 61 s on 16 vCPUs (Intel Xeon).", "r²SCAN DFPT Γ-point phonons, permittivity and Born charges with their ground state (22 atoms, 32 k-points, further k-points of its own for the field's response): 43 s on 16 vCPUs (AMD EPYC).", "Together these used 28 vCPU-minutes."]}}